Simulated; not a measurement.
{"formula": "HfZrZn2Al", "space_group": "Amm2", "property": "electric field gradients and quadrupole couplings", "method": {"name": "r²SCAN", "program": "dft", "known_error": "In our tests on 74 crystals, 83 quadrupole couplings of various elements lay typically 10% from the measured ones, and within 25% four times in five, though small ones can be far off."}, "notes": ["The gradients are for atoms at rest. Vzz is the tensor's principal value of largest size. A coupling is the size of eQVzz/h, for the isotope's tabulated quadrupole moment Q (Stone, IAEA, INDC(NDS)-0833, 2021). A site's number counts its element's sites in the structure's order.", "Spin–orbit coupling is left out, which can move the gradients at and beside Hf. In our tests it moved some heavy elements' by next to nothing, and Bi's in Bi₂Se₃ by over half."], "caution": "Some of these results are doubtful; see the notes after them.", "structure": {"cell": {"a": 3.122, "b": 4.243, "c": 13.227}, "sites": [["Hf", "2a", 0, 0, 0], ["Zr", "2a", 0, 0, 0.2336], ["Zn", "2b", 0.5, 0, 0.4185], ["Zn", "2b", 0.5, 0, 0.8179], ["Al", "2b", 0.5, 0, 0.6161]], "relaxed_in": "r²SCAN", "starting_structure": "a calculated one from the Open Quantum Materials Database"}, "values": {"sites": {"Hf": {"Vzz_1e21_V_per_m2": -19.9, "asymmetry": 0.12, "isotope": "177Hf", "quadrupole_coupling_size_MHz": 1620, "highest_NQR_line_MHz": 347}, "Zr": {"Vzz_1e21_V_per_m2": -7.25, "asymmetry": 0.15, "isotope": "91Zr", "quadrupole_coupling_size_MHz": 30.8, "highest_NQR_line_MHz": 9.21}, "Zn1": {"Vzz_1e21_V_per_m2": 4.35, "asymmetry": 0.45, "isotope": "67Zn", "quadrupole_coupling_size_MHz": 12.8, "highest_NQR_line_MHz": 3.71}, "Zn2": {"Vzz_1e21_V_per_m2": 3.66, "asymmetry": 0.49, "isotope": "67Zn", "quadrupole_coupling_size_MHz": 10.8, "highest_NQR_line_MHz": 3.1}, "Al": {"Vzz_1e21_V_per_m2": -1.89, "asymmetry": 0.92, "Vzz_axis": "along b", "isotope": "27Al", "quadrupole_coupling_size_MHz": 6.68, "highest_NQR_line_MHz": 1.79}}}, "ground_state": {"method": "r²SCAN", "program": "dft", "energy_above_hull_meV_per_atom": 36, "magnetic_order": "none"}, "notes_on_the_results": {"notes": ["By Löwdin's projections, Al's p orbital along the axis of Vzz holds 0.99 electrons, and the two across it 0.88 each on average. These counts move charge from anions to cations, so they compare only between sites with like neighbours, and to about 0.03 electron. In our tests an imbalance of under 0.2 electron followed the gradient poorly.", "At Hf, Zr, Zn1 and Zn2, a coarser mesh of k-points may change the gradient by up to a quarter, or by 0.04 × 10²¹ V/m² where it is small.", "Where the asymmetry is near 1, Vzz's sign and axis say little."]}, "run_times": {"this_property": ["r²SCAN single point with electric field gradients (5 atoms, 4,480 k-points): 24 s on 16 vCPUs (AMD EPYC).", "r²SCAN single point with electric field gradients (5 atoms, 2,100 k-points): 45 s on 4 vCPUs (AMD EPYC).", "r²SCAN single point (5 atoms, 960 k-points): 32 s on 4 vCPUs (AMD EPYC).", "Together these used 12 vCPU-minutes."]}}